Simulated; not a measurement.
{"formula": "Ba2Mn5Ge4", "space_group": "C2/m", "property": "Bader charges", "method": {"name": "r²SCAN, with Bader's analysis of the density", "program": "our DFT code", "known_error": "In our tests on over 100 crystals, our DFT code's and VASP's mean charges of an element differed by 0.01 e in the median, and by about 0.3 e at most, in perchlorates, where our DFT code's match a calculation with all the electrons."}, "notes": ["Sites are numbered by element in the order of the structure's list, and are given only where an element's atoms differ by 0.05 e or more.", "A range is over the atoms of one site, which the magnetic order or its distortion makes unlike.", "A Bader charge is not an oxidation state: in a salt it's usually smaller, and in an alloy it also counts how the atoms share the space.", "Our own script averages the atoms' charges, and gives any maximum of the density on a bond between two like atoms of a non-metal or metalloid to those atoms.", "Electrons between the atoms, as in an electride, count as an atom's unless the density has a maximum there.", "The remaining notes are on the crystal's structure and ground state.", "r²SCAN can give a metal moments that are too large, or that the real one lacks, and can choose the wrong order.", "r²SCAN's large moments on Mn made several metals' volumes over 5% too large in our tests."], "caution": "The crystal's structure or ground state is in some doubt; see the notes after the results.", "values": {"mean_charges_e": {"Ba": 1.28, "Mn": 0.47, "Ge": -1.23}, "charges_of_unlike_sites_e": {"Mn1": 0.53, "Mn2": 0.45, "Mn3": 0.45, "Ge1": {"from": -1.33, "to": -1.22}, "Ge2": -1.18}, "mean_basin_volumes_Å3": {"Ba": 29.0, "Mn": 15.2, "Ge": 28.7}}, "structure": {"cell": {"a": 13.304, "b": 4.242, "c": 10.296, "beta": 121.09}, "sites": [["Ba", "4i", 0.3212, 0, 0.3615], ["Mn", "2a", 0, 0, 0], ["Mn", "4i", 0.1628, 0, 0.9279], ["Mn", "4i", 0.4746, 0, 0.8017], ["Ge", "4i", 0.0311, 0, 0.3288], ["Ge", "4i", 0.3489, 0, 0.9245]], "relaxed_in": "r²SCAN", "starting_structure": "a calculated one from the Open Quantum Materials Database"}, "ground_state": {"method": "r²SCAN", "program": "our DFT code", "energy_above_hull_meV_per_atom": 42, "magnetic_order": "ferrimagnetic", "kind_of_order_is_decided_in_this_method": false}, "notes_on_the_results": {"notes": ["The remaining notes are on the crystal's structure and ground state.", "The magnetic order is undecided, since the lowest states are too close to rank with confidence.", "In its magnetic order, a distortion shifts atoms by up to 0.05 Å, which is averaged out in the structure that is given."]}, "run_times": {"this_property": ["Our DFT code, r²SCAN single point with Bader charges (11 atoms, 400 k-points, spin-polarised): 2.0 min on 16 vCPUs (Intel Xeon)."]}}